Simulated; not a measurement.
{"formula": "K3Sb2", "space_group": "C2/c", "property": "orbital make-up of the electronic states", "method": {"name": "r²SCAN+rVV10, with Löwdin's projections of the states", "program": "our DFT code", "known_error": "In our tests on 61 crystals, our DFT code and VASP agreed within 0.05 eV on a centre and 1 point on a share nine times in ten, but another choice of orbitals often changes a share by 10 to 60% of itself, and typically moves a centre by 0.1 eV, or by 0.3 for an early metal's d and 0.7 for a metal's p."}, "notes": ["Our DFT code projects the states on free atoms' orbitals, made orthogonal by Löwdin's method, and our own script averages over energy, so counts and shares are approximate.", "A shell's centre is the mean energy of the middle 80% of its filled states, over all its element's atoms, and its marks are the means around their 10% and 90% points. Its count includes its share of the bonds, so a formally empty shell has one too.", "Energies are from the Fermi level, and states are counted down to −17 eV. A shell may have gaps between its marks, so its centre is a mean and needn't be a level. Weight in a distant band can pull a mark far out, and the centre too.", "Densities of states are of both spins, and are converged to about 5%, except beside narrow peaks and in dips. Those at the Fermi level are averaged over about 0.1 eV, so beside a steep edge they take in its tail.", "The empty d shell of K isn't projected on, though those of Ca, Sr and Ba are. So the other atoms' figures take in part of that weight, and can read up to about a fifth higher than they would beside one of those three.", "The rest of the states lies in shells that aren't named, such as most elements' outer s, or in no orbital, as between the atoms. Most metals' empty p shells aren't projected on, so their neighbours' counts and shares take in part of that weight.", "These states are calculated without spin–orbit coupling, which would split Sb 5p."], "structure": {"cell": {"a": 9.179, "b": 9.42, "c": 9.202, "beta": 105.82}, "sites": [["K", "4e", 0, 0.1599, 0.25], ["K", "8f", 0.2097, 0.4518, 0.9857], ["Sb", "8f", 0.0981, 0.2177, 0.6576]], "relaxed_in": "r²SCAN+rVV10", "starting_structure": "a calculated one, made by putting other elements into a structure from the Materials Project or the Crystallography Open Database and relaxing it with the learned potential PET-OMat"}, "values": {"filled_shells": {"K 3p": {"electrons_per_atom": 6.0, "centre_eV": -14.81, "lower_mark_eV": -15.0, "upper_mark_eV": -14.7}, "Sb 5s": {"electrons_per_atom": 1.7, "centre_eV": -8.46, "lower_mark_eV": -9.7, "upper_mark_eV": -6.8}, "Sb 5p": {"electrons_per_atom": 4.1, "centre_eV": -1.49, "lower_mark_eV": -3.2, "upper_mark_eV": -0.2}}, "states_at_the_fermi_level_per_eV_per_atom": 0.78, "mean_states_per_eV_per_atom_in_ranges_from_the_fermi_level": {"−1.5 to 0 eV": 0.48, "−0.3 to 0 eV": 0.83, "0 to 0.3 eV": 0.62, "0 to 1.5 eV": 0.17}, "shares_at_the_fermi_level_percent": {"Sb 5p": 91, "the rest": 8}, "states_at_the_fermi_level_per_eV_per_atom_of_its_element": {"Sb 5s": 0.005, "Sb 5p": 1.77}}, "ground_state": {"method": "r²SCAN+rVV10", "program": "our DFT code", "energy_above_hull_meV_per_atom": 26, "magnetic_order": "none"}, "notes_on_the_results": {"notes": ["Within 1.5 eV of the Fermi level the density of states, per eV and atom and averaged over about 0.1 eV, is highest (1.20) at −0.35 eV. It stays above half of that from −0.53 to +0.18 eV. Unaveraged, it is under 0.002, as in a gap or a very light band, from about +0.42 to +1.07 eV."]}, "run_times": {"this_property": ["Our DFT code, r²SCAN+rVV10 single point with density of states (10 atoms, 144 k-points, 800-point k-mesh for the density of states): 91 s on 16 vCPUs (Intel Xeon)."]}}